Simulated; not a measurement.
{"formula": "Mg7In4Sn", "space_group": "P-3m1", "property": "electric field gradients and quadrupole couplings", "method": {"name": "r²SCAN", "program": "dft", "known_error": "In our tests on 74 crystals, 83 quadrupole couplings of various elements lay typically 10% from the measured ones, and within 25% four times in five, though small ones can be far off."}, "notes": ["The gradients are for atoms at rest. Vzz is the tensor's principal value of largest size. A coupling is the size of eQVzz/h, for the isotope's tabulated quadrupole moment Q (Stone, IAEA, INDC(NDS)-0833, 2021). A site's number counts its element's sites in the structure's order.", "Spin–orbit coupling is left out, which can move the gradients at and beside In and Sn. In our tests it moved some heavy elements' by next to nothing, and Bi's in Bi₂Se₃ by over half."], "caution": "Some of these results are doubtful; see the notes after them.", "structure": {"cell": {"a": 3.338, "c": 29.075}, "sites": [["Mg", "1a", 0, 0, 0], ["Mg", "2c", 0, 0, 0.2518], ["Mg", "2d", "1/3", "2/3", 0.1656], ["Mg", "2d", "1/3", "2/3", 0.4175], ["In", "2d", "1/3", "2/3", 0.6649], ["In", "2d", "1/3", "2/3", 0.9174], ["Sn", "1b", 0, 0, 0.5]], "relaxed_in": "r²SCAN", "starting_structure": "a calculated one from the Alexandria database"}, "values": {"sites": {"Mg1": {"Vzz_1e21_V_per_m2": -0.31, "asymmetry": 0.0, "isotope": "25Mg", "quadrupole_coupling_size_MHz": 1.51, "highest_NQR_line_MHz": 0.452}, "Mg2": {"Vzz_1e21_V_per_m2": -0.46, "asymmetry": 0.0, "isotope": "25Mg", "quadrupole_coupling_size_MHz": 2.22, "highest_NQR_line_MHz": 0.666}, "Mg3": {"Vzz_1e21_V_per_m2": -0.45, "asymmetry": 0.0, "isotope": "25Mg", "quadrupole_coupling_size_MHz": 2.16, "highest_NQR_line_MHz": 0.647}, "Mg4": {"Vzz_1e21_V_per_m2": -0.29, "asymmetry": 0.0, "isotope": "25Mg", "quadrupole_coupling_size_MHz": 1.41, "highest_NQR_line_MHz": 0.424}, "In1": {"Vzz_1e21_V_per_m2": -14.0, "asymmetry": 0.0, "Vzz_axis": "along c", "isotope": "115In", "quadrupole_coupling_size_MHz": 261, "highest_NQR_line_MHz": 43.5}, "In2": {"Vzz_1e21_V_per_m2": -13.3, "asymmetry": 0.0, "Vzz_axis": "along c", "isotope": "115In", "quadrupole_coupling_size_MHz": 248, "highest_NQR_line_MHz": 41.3}, "Sn": {"Vzz_1e21_V_per_m2": -20.0, "asymmetry": 0.0}}}, "ground_state": {"method": "r²SCAN", "program": "dft", "energy_above_hull_meV_per_atom": 87, "magnetic_order": "none"}, "notes_on_the_results": {"notes": ["By Löwdin's projections, In1's p orbital along the axis of Vzz holds 1.29 electrons, and the two across it 0.71 each on average; In2's p orbital along the axis of Vzz holds 1.26 electrons, and the two across it 0.71 each on average. These counts move charge from anions to cations, so they compare only between sites with like neighbours, and to about 0.03 electron. In our tests such counts followed large changes of a gradient, but not always those of about 10%.", "At Mg1, Mg2, Mg3, Mg4 and Sn, a coarser mesh of k-points may change the gradient by up to a quarter, or by 0.04 × 10²¹ V/m² where it is small."]}, "run_times": {"this_property": ["r²SCAN single point with electric field gradients, 2 runs (12 atoms): 8 s (441 k-points) and 14 s (900 k-points) on 16 vCPUs (AMD EPYC).", "r²SCAN single point (12 atoms, 441 k-points): 14 s on 16 vCPUs (AMD EPYC).", "Together these used 9.6 vCPU-minutes."]}}